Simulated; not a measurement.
{"formula": "Sc5Mg2Ir2In", "space_group": "P4/mbm", "property": "relaxed structure and formation energy", "method": {"name": "r²SCAN", "program": "dft", "known_error": "On alloys and other crystals with few anions or none in our tests, it missed measured formation enthalpies by 0.05 eV per atom and volumes by 1.5% on average. Its competing phases and elements may have used any of our builds. Put on one zero, their energies agreed within 0.13 meV per atom in nine of ten, but about one magnetic run in fifty ended in another state."}, "notes": ["A learned potential took the relaxation's first steps, and DFT finished it. No distortion of lower symmetry was looked for, except any that an order of spins or orbitals brings, so the crystal may be unstable against one.", "The values with spin–orbit coupling rest on a further run, with no atom moved. All the others leave it out.", "The hull is built from a list of measured and predicted phases of these elements, in the same method. Most of those were relaxed by a learned potential and then loosely by DFT, which in a few left the potential's cell as it was.", "In our tests the cohesive energies of 22 transition metals missed by 0.4 eV per atom on average, and a compound carries its elements' errors in proportion.", "The states at the Fermi level are averaged over about 0.1 eV.", "A label such as Sc1 counts that element's sites, in the structure's order.", "The formation energy is relative to hcp Sc (ferromagnetic in r²SCAN, unlike the real metal; the moments lower that metal by about 40 meV per Sc atom), hcp Mg, fcc Ir and tetragonal In.", "Our list of phases has no other structure of this formula, so none was compared."], "structure": {"cell": {"a": 11.346, "c": 3.447}, "sites": [["Sc", "2c", 0, 0.5, 0.5], ["Sc", "8j", 0.0725, 0.21, 0.5], ["Mg", "4g", 0.1763, 0.6763, 0], ["Ir", "4g", 0.3719, 0.8719, 0], ["In", "2a", 0, 0, 0]], "relaxed_in": "r²SCAN", "before_relaxation": {"source": "a calculated one from the Alexandria database", "space_group": "P4/mbm", "cell": {"a": 11.184, "c": 3.554}, "sites": [["Sc", "2c", 0, 0.5, 0.5], ["Sc", "8j", 0.0734, 0.2085, 0.5], ["Mg", "4g", 0.175, 0.675, 0], ["Ir", "4g", 0.3728, 0.8728, 0], ["In", "2a", 0, 0, 0]]}}, "values": {"formation_energy_eV_per_atom": -0.553, "energy_above_hull_meV_per_atom": 90, "cohesive_energy_eV_per_atom": 4.57, "band_gap_eV": 0.0, "states_at_fermi_level_per_eV_per_atom": 0.77, "unenhanced_sommerfeld_coefficient_mJ_per_K2_per_mol_of_atoms": 1.82, "density_g_per_cm3": 5.78, "volume_Å3_per_atom": 22.19, "magnetic_order": "none", "formation_energy_with_spin_orbit_eV_per_atom": -0.545, "band_gap_with_spin_orbit_eV": 0.0, "states_at_fermi_level_with_spin_orbit_per_eV_per_atom": 0.72, "dimensions_of_bonding": 3, "is_polar": false, "nearest_neighbours_Å": {"Sc–Ir": 2.6, "Sc–In": 3.05, "Mg–Ir": 3.14}, "neighbours": {"Sc1": "4 Ir at 2.68 Å, 4 Mg at 3.31 Å and 6 Sc (4 at 3.39 and 2 at 3.45 Å)", "Sc2": "2 Ir at 2.60 Å (83° apart), 2 In at 3.05 Å, 4 Mg (2 at 3.35 and 2 at 3.55 Å) and 6 Sc at 3.39 to 3.56 Å", "Mg": "3 Ir (1 at 3.14 and 2 at 3.50 Å), 10 Sc (2 at 3.31, 4 at 3.35 and 4 at 3.55 Å) and 2 Mg at 3.45 Å", "Ir": "6 Sc (4 at 2.60 and 2 at 2.68 Å), 3 Mg (1 at 3.14 and 2 at 3.50 Å) and 2 Ir at 3.45 Å", "In": "8 Sc at 3.05 Å and 2 In at 3.45 Å"}, "lowest_mixture_of_other_formulas": [{"formula": "Sc4MgIr3", "space_group": "R-3m", "share_of_atoms": 0.423, "formation_energy_eV_per_atom": -0.906, "structure_is_by_analogy": true}, {"formula": "Sc8IrIn3", "space_group": "P6_3mc", "share_of_atoms": 0.4, "formation_energy_eV_per_atom": -0.593, "structure_is_by_analogy": true}, {"formula": "Mg", "share_of_atoms": 0.147}, {"formula": "Sc11Ir4", "space_group": "Fm-3m", "share_of_atoms": 0.029, "formation_energy_eV_per_atom": -0.746, "structure_is_from": "the Materials Project"}], "energy_above_that_mixture_meV_per_atom": 90}, "notes_on_the_results": {"notes": ["No lower state came from starting with parallel or opposed spins."]}, "run_times": {"relaxation_and_ground_state": ["The learned potential PET-MAD, first guess at the structure, which DFT may not use (20 atoms): 16 s on 4 vCPUs (Intel Xeon).", "r²SCAN single point, 3 runs (20 atoms): from 18 s (80 k-points, light settings) to 67 s (20 k-points, spin-polarised) on 4 vCPUs (Intel Xeon), summing to 1.8 min.", "r²SCAN single point, 11 runs: from 8 s (20 atoms, 80 k-points, spin-polarised, light settings) to 73 s (40 atoms, 54 k-points, spin-polarised, light settings) on 16 vCPUs, summing to 5.0 min.", "r²SCAN relaxation, 2 runs (20 atoms, 6 steps): 26 s (108 k-points) and 34 s (224 k-points) on 16 vCPUs (Intel Xeon).", "r²SCAN single point with band energies (20 atoms, 108 k-points, bands at 84 k-points): 38 s on 16 vCPUs (Intel Xeon).", "r²SCAN single point with density of states (20 atoms, 81 k-points, 648-point k-mesh for the density of states): 24 s on 16 vCPUs (Intel Xeon).", "r²SCAN+SOC single point with density of states (20 atoms, 81 k-points, 648-point k-mesh for the density of states): 2.2 min on 16 vCPUs (Intel Xeon).", "Together these used 2.6 vCPU-hours."]}}